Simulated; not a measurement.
{"formula": "Cu2BeGeTe4", "space_group": "I-4", "property": "lattice thermal conductivity", "of": {"temperature_K": 600}, "method": {"name": "the phonons' Boltzmann equation with three-phonon, four-phonon and isotope scattering, and wave-like tunnelling between branches, on forces from r²SCAN+rVV10", "program": "The DFT code, phono3py 4.13 and FourPhonon 1.3, with our own scripts for the force constants", "known_error": "In our test of r²SCAN near 300 K on 44 crystals that are bonded in three dimensions, it lay typically 13% above single crystals' measured values and 50% above polycrystals', and one in ten was off by a factor of 2."}, "notes": ["The crystal is taken as perfectly ordered, and any mixing of its elements on one kind of site, as in a solid solution, would usually lower the conductivity, and greatly if their masses differ widely.", "The conductivity is a mean over directions, for the perfect lattice as it is at 0 K, whether or not that survives to this temperature.", "The force constants were fitted to the forces in 178 randomly displaced supercells, with Born charges found by perturbation theory with r²SCAN.", "The strongest bonds set the cubic forces' share, which says little of a loosely held atom.", "The carriers' medians are weighted by the heat that each mode carries, and that of the free path needn't be the product of the other two. These medians follow whichever modes still carry the heat, so more scattering can raise them.", "Branches are counted from the lowest at each wavevector.", "The phonons' mesh has 1,210 wavevectors, and a listed mode's share of the heat is that of all its equivalent wavevectors together. The modes nearest Γ also stand for the longer waves that the mesh misses, so their shares, and those of the lowest frequencies, depend on the mesh. The four-phonon rates are sampled at random, so the lifetime and share of a mode that is scattered mostly that way can be far off.", "Tunnelling between branches is in the conductivity, and is left out of the shares of the heat and of the medians.", "The grains' walls are taken to scatter every phonon. The values by axis within one grain have the bulk crystal's tunnelling.", "An element's sites are numbered in the order in which the structure lists them.", "Wavevectors q are in the reciprocal axes of the conventional cell.", "The values leave out spin–orbit coupling.", "The remaining notes are on the crystal's structure and ground state.", "r²SCAN+rVV10 puts Cu's and Ag's filled d levels too high, so such a compound's gap is typically 0.6 to 1.1 eV too narrow, and can close.", "With spin–orbit coupling a gap in r²SCAN+rVV10 is usually too narrow, so it needn't be nearer the real one than the gap without."], "values": {"conductivity_W_per_m_K": 5.5, "conductivity_by_axis_W_per_m_K": {"a": 5.7, "b": 5.7, "c": 5.3}, "isotopically_pure_conductivity_W_per_m_K": 5.6, "conductivity_in_100_nm_grains_W_per_m_K": 2.9, "conductivity_by_axis_within_one_100_nm_grain_W_per_m_K": {"a": 3.1, "b": 3.1, "c": 2.5}, "frequency_below_which_heat_is_carried_in_100_nm_grains_cm-1": {"50%": 47, "90%": 89}, "percent_of_heat_by_the_lowest_three_branches_in_100_nm_grains": 66, "lattice_thermal_diffusivity_mm2_per_s": 3.4, "isochoric_heat_capacity_MJ_per_m3_K": 1.61, "heat_carriers": {"median_free_path_nm": 76, "median_speed_km_per_s": 2.1, "median_lifetime_ps": 32, "percent_of_heat_capacity_that_carries_half_the_heat": 0.77}, "frequency_below_which_heat_is_carried_cm-1": {"50%": 35, "90%": 76}, "percent_of_heat_by_frequency_cm-1": {"0 to 20": 27, "20 to 30": 15, "30 to 40": 15, "40 to 50": 15, "50 to 60": 8, "60 to 70": 5, "70 to 80": 6, "80 to 90": 2, "90 to 100": 2, "over 100": 4}, "percent_of_heat_by_branch": {"1": 33, "2": 26, "3": 22, "4": 2, "5": 4, "6": 4, "7 to 24": 9}, "modes_that_carry_the_most_heat": [{"branch": 3, "at": "q = (1/11, 0, 0)", "equivalent_wavevectors": 4, "frequency_cm-1": 20, "speed_km_per_s": 3.8, "lifetime_ps": 160, "percent_of_heat": 5.2}, {"branch": 1, "at": "q = (1/11, 0, 0)", "equivalent_wavevectors": 4, "frequency_cm-1": 13, "speed_km_per_s": 2.5, "lifetime_ps": 290, "percent_of_heat": 4.0}, {"branch": 3, "at": "q = (0, 0, 1/5)", "equivalent_wavevectors": 2, "frequency_cm-1": 22, "speed_km_per_s": 3.8, "lifetime_ps": 180, "percent_of_heat": 3.1}, {"branch": 1, "at": "q = (1/11, 0, 1/5)", "equivalent_wavevectors": 8, "frequency_cm-1": 14, "speed_km_per_s": 1.8, "lifetime_ps": 220, "percent_of_heat": 2.9}, {"branch": 2, "at": "q = (1/11, 0, 1/5)", "equivalent_wavevectors": 8, "frequency_cm-1": 20, "speed_km_per_s": 2.5, "lifetime_ps": 100, "percent_of_heat": 2.6}, {"branch": 2, "at": "q = (1/11, 0, 0)", "equivalent_wavevectors": 4, "frequency_cm-1": 13, "speed_km_per_s": 2.5, "lifetime_ps": 170, "percent_of_heat": 2.4}, {"branch": 3, "at": "q = (1/11, 0, 1/5)", "equivalent_wavevectors": 8, "frequency_cm-1": 32, "speed_km_per_s": 4.0, "lifetime_ps": 34, "percent_of_heat": 2.2}, {"branch": 2, "at": "q = (0, 0, 1/5)", "equivalent_wavevectors": 2, "frequency_cm-1": 15, "speed_km_per_s": 2.5, "lifetime_ps": 260, "percent_of_heat": 2.0}], "heat_capacity_weighted_anharmonic_linewidth_percent_of_frequency": 3.1, "that_linewidth_without_four_phonon_scattering_percent": 0.8, "cubic_forces_at_classical_thermal_displacements_percent_of_harmonic": 29, "four_phonon_percent_of_heat_carrying_phonons_scattering": 23, "tunnelling_percent_of_conductivity": 2}, "structure": {"cell": {"a": 5.898, "c": 11.605}, "sites": [["Cu", "2a", 0, 0, 0], ["Cu", "2c", 0, 0.5, 0.25], ["Be", "2b", 0, 0, 0.5], ["Ge", "2d", 0, 0.5, 0.75], ["Te", "8g", 0.2371, 0.2484, 0.3821]], "relaxed_in": "r²SCAN+rVV10", "starting_structure": "a calculated one, made by putting other elements into a structure from the Materials Project or the Crystallography Open Database and relaxing it with the learned potential PET-OMat"}, "ground_state": {"method": "r²SCAN+rVV10", "program": "dft", "energy_above_hull_meV_per_atom": 10, "magnetic_order": "none"}, "notes_on_the_results": {"notes": ["The conductivity would be 34% higher without four-phonon scattering, and 1% lower in the relaxation-time approximation.", "Our own correction for the longest sound waves, which phono3py's mesh samples poorly, gives 14% of the conductivity.", "Tunnelling isn't calculated again for the mean values without four-phonon scattering, with one isotope of each element and in grains, but is held at 0.10 W/(m K).", "By the fitted force constants, the lowest optical mode at Γ is 61 cm⁻¹, moving the atoms mostly perpendicular to c, with 60% of its kinetic energy on Te and 34% on Cu (19% on Cu1 and 15% on Cu2); and the lowest mode of the waves that double the cell, at q = (1/2, 1/2, 0), is 47 cm⁻¹, with 68% of its kinetic energy on Te and 29% on Cu (23% on Cu1).", "A separate calculation of its harmonic spectrum, by frozen waves, found no imaginary mode at its own wavevectors."]}, "run_times": {"this_property": ["Drawing of randomly displaced supercells: 1 s on 4 vCPUs (AMD EPYC).", "r²SCAN+rVV10 single point, 182 runs: from 16 s (24 atoms, 36 k-points) to 92 s (40 atoms, 60 k-points) on 16 vCPUs, summing to 94 min.", "r²SCAN DFPT permittivity and Born charges with their ground state (8 atoms, 200 k-points, further k-points of its own for the field's response): 1.8 min on 16 vCPUs (AMD EPYC).", "phono3py and FourPhonon, phonon Boltzmann transport with three-phonon scattering and randomly sampled four-phonon processes, after a fit of force constants to given forces (8 atoms, 1,210 three-phonon q-points): 2.7 min on 16 vCPUs (Intel Xeon).", "Together these used 26 vCPU-hours."]}}